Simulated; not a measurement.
{"material": "Ag(001) on CoSi₂(110) (fluorite structure)", "family": "metal films on silicides and a germanide", "design": {"metal": "Ag(001)", "substrate": "CoSi2(110)"}, "interface": "Ag(001) on CoSi₂(110) (fluorite structure)", "metal_structure": "fcc", "model": "A clean film on a clean face, at 0 K. It is strained to a common cell with at least six of its atoms to a layer, and never to a smaller one or a multiple of that, even where the two lattices match, so it usually meets the face at many different sites. The work of adhesion is the work to part them, or twice the metal's surface energy if that is less. The contact angle follows from it by the Young–Dupré equation.", "method": "r²SCAN+rVV10 with PAW at 450 eV, in the DFT code. The learned potential PET-MAD searched for the face's reconstruction and the film's placing, and DFT relaxed the lowest that it found, with the ceramic's lower half held and the film's outer layers rigid. There is no dipole correction. Each material's crystal and surface energy, and an insulator's band edges, were calculated once beforehand, and aren't among this design's timed runs.", "check_against_measurements": {"summary": "No measurement of wetting was found for these crystals, so the values are unchecked. On insulating oxides and halides, the same method's changes were 0.73 J/m² off, against 0.84 for predicting none.", "properties": {}}, "work_of_adhesion_J_per_m2": 2.31, "work_to_part_J_per_m2": 2.31, "work_to_part_before_sides_relax_J_per_m2": 2.4, "work_to_part_by_PET_MAD_J_per_m2": 1.79, "given_back_as_sides_relax_J_per_m2": {"film": 0.06, "ceramic": 0.03}, "contact_angle_degrees": 38, "metal_surface_energy_J_per_m2": 1.29, "ceramic_surface_energy_mean_of_both_faces_J_per_m2": 2.19, "first_layer_above_highest_ceramic_atom_angstrom": 2.11, "first_layer_to_nearest_ceramic_atom": {"Ag–Si": {"least_angstrom": 2.45, "mean_angstrom": 2.61, "film_atoms": 12, "film_atoms_near_the_least": 10, "near_means_within_angstrom": 0.35}, "Ag–Co": {"least_angstrom": 2.55, "mean_angstrom": 2.91, "film_atoms": 12, "film_atoms_near_the_least": 7, "near_means_within_angstrom": 0.35}}, "in_the_top_angstrom_of_a_cell_of_the_bare_face": "1 Co and 2 Si", "area_angstrom2": 99.6, "film_principal_strains": [0.0296, -0.0293], "angle_as_laid_between_film_shortest_in_plane_bond_and_face_shortest_repeat_degrees": 27.9, "k_mesh": [4, 2, 1], "crystals": ["CoSi₂ is indexed in Fm-3m, with a = 5.308 Å, as DFT relaxed it. It started from the Crystallography Open Database's entry 1008148, which PET-MAD relaxed first."], "structure_relaxed_by_PET_MAD": {"cell_angstrom": [[3.753, 5.308, 0.0], [-11.259, 10.615, 0.0], [0.0, 0.0, 27.02]], "elements": ["Si", "Si", "Si", "Si", "Si", "Si", "Si", "Si", "Si", "Si", "Co", "Co", "Co", "Co", "Co", "Si", "Si", "Si", "Si", "Si", "Si", "Si", "Si", "Si", "Si", "Co", "Co", "Co", "Co", "Co", "Si", "Si", "Si", "Si", "Si", "Si", "Si", "Si", "Si", "Si", "Co", "Co", "Co", "Co", "Co", "Si", "Si", "Si", "Si", "Si", "Si", "Si", "Si", "Si", "Si", "Co", "Co", "Co", "Co", "Co", "Si", "Si", "Si", "Si", "Si", "Si", "Si", "Si", "Si", "Si", "Co", "Co", "Co", "Co", "Co", "Ag", "Ag", "Ag", "Ag", "Ag", "Ag", "Ag", "Ag", "Ag", "Ag", "Ag", "Ag", "Ag", "Ag", "Ag", "Ag", "Ag", "Ag", "Ag", "Ag", "Ag", "Ag", "Ag", "Ag", "Ag", "Ag", "Ag", "Ag", "Ag", "Ag", "Ag", "Ag", "Ag", "Ag", "Ag", "Ag", "Ag", "Ag", "Ag", "Ag", "Ag", "Ag", "Ag", "Ag", "Ag", "Ag", "Ag", "Ag"], "positions_angstrom": [[-9.376, 9.302, 5.572], [-1.87, 9.302, 5.572], [-5.623, 9.302, 5.572], [1.883, 3.995, 5.572], [-1.87, 3.995, 5.572], [-5.623, 11.936, 5.571], [-1.87, 6.629, 5.571], [-5.623, 6.629, 5.571], [-9.376, 11.936, 5.571], [1.883, 6.629, 5.571], [-7.499, 10.619, 5.5], [-3.746, 5.311, 5.5], [-3.746, 10.619, 5.5], [-11.252, 10.619, 5.5], [0.007, 5.311, 5.5], [-7.502, 11.932, 7.375], [-3.749, 6.624, 7.375], [-3.749, 11.932, 7.375], [0.004, 1.316, 7.375], [0.004, 6.624, 7.375], [-7.502, 14.611, 7.374], [-3.749, 9.303, 7.374], [-7.502, 9.303, 7.374], [0.004, 3.996, 7.374], [-3.749, 3.996, 7.374], [-5.626, 13.272, 7.408], [-1.873, 7.964, 7.408], [-5.626, 7.964, 7.408], [-9.379, 13.272, 7.408], [-1.873, 2.656, 7.408], [-9.383, 9.288, 9.267], [-1.876, 9.288, 9.267], [-5.63, 9.288, 9.267], [1.877, 3.981, 9.267], [-1.876, 3.981, 9.267], [-5.63, 11.942, 9.267], [-1.876, 6.635, 9.267], [-5.63, 6.635, 9.267], [-9.383, 11.942, 9.267], [1.877, 6.635, 9.267], [-7.506, 10.616, 9.267], [-3.753, 5.308, 9.267], [-3.753, 10.616, 9.267], [0.0, 0.0, 9.267], [0.0, 5.308, 9.267], [-7.52, 11.882, 11.181], [-3.752, 6.618, 11.171], [-3.774, 11.936, 11.151], [0.036, 1.308, 11.18], [0.007, 6.644, 11.149], [-7.518, 14.643, 11.193], [-3.743, 9.297, 11.164], [-7.537, 9.277, 11.16], [0.034, 3.998, 11.155], [-3.75, 3.99, 11.166], [-5.686, 13.26, 11.141], [-1.878, 7.97, 11.149], [-5.641, 7.945, 11.145], [-9.352, 13.262, 11.148], [-1.843, 2.671, 11.149], [-9.413, 9.232, 12.971], [-1.878, 9.285, 13.04], [-5.636, 9.323, 12.888], [1.889, 3.966, 13.005], [-1.847, 4.028, 12.982], [-5.677, 11.904, 12.973], [-1.865, 6.599, 12.95], [-5.633, 6.602, 12.988], [-9.362, 11.964, 12.998], [1.907, 6.612, 12.878], [-7.559, 10.547, 13.082], [-3.747, 5.288, 13.034], [-3.789, 10.646, 13.008], [-11.237, 10.645, 13.156], [0.06, 5.315, 12.998], [1.772, 6.328, 15.318], [-0.741, 4.976, 15.41], [-3.231, 3.692, 15.185], [-1.921, 7.674, 15.25], [-4.43, 6.467, 15.311], [-3.091, 10.292, 15.439], [-5.648, 9.083, 15.335], [-4.284, 12.947, 14.967], [-6.874, 11.772, 15.322], [-9.368, 10.343, 15.292], [-8.165, 14.313, 15.259], [0.513, 2.377, 15.015], [-0.03, 0.394, 17.35], [1.207, 4.339, 17.392], [-1.299, 3.005, 17.372], [-0.05, 7.019, 17.386], [-2.567, 5.707, 17.412], [-1.249, 9.653, 17.422], [-3.785, 8.353, 17.431], [-6.31, 7.066, 17.386], [-5.031, 11.046, 17.406], [-7.542, 9.696, 17.37], [-6.265, 13.674, 17.365], [-8.805, 12.358, 17.364], [1.841, 6.364, 19.482], [-0.661, 5.037, 19.482], [-3.163, 3.71, 19.482], [-1.912, 7.691, 19.482], [-4.414, 6.364, 19.482], [-3.163, 10.345, 19.482], [-5.665, 9.018, 19.482], [-4.414, 12.999, 19.482], [-6.916, 11.672, 19.482], [-9.418, 10.345, 19.482], [-8.167, 14.326, 19.482], [0.59, 2.383, 19.482], [-0.035, 0.393, 21.52], [1.216, 4.374, 21.52], [-1.286, 3.047, 21.52], [-0.035, 7.028, 21.52], [-2.537, 5.701, 21.52], [-1.286, 9.681, 21.52], [-3.788, 8.354, 21.52], [-6.29, 7.028, 21.52], [-5.039, 11.008, 21.52], [-7.541, 9.681, 21.52], [-6.29, 13.662, 21.52], [-8.792, 12.335, 21.52]]}, "structure_relaxed_by_DFT": {"cell_angstrom": [[3.753, 5.308, 0.0], [-11.259, 10.615, 0.0], [0.0, 0.0, 27.02]], "elements": ["Si", "Si", "Si", "Si", "Si", "Si", "Si", "Si", "Si", "Si", "Co", "Co", "Co", "Co", "Co", "Si", "Si", "Si", "Si", "Si", "Si", "Si", "Si", "Si", "Si", "Co", "Co", "Co", "Co", "Co", "Si", "Si", "Si", "Si", "Si", "Si", "Si", "Si", "Si", "Si", "Co", "Co", "Co", "Co", "Co", "Si", "Si", "Si", "Si", "Si", "Si", "Si", "Si", "Si", "Si", "Co", "Co", "Co", "Co", "Co", "Si", "Si", "Si", "Si", "Si", "Si", "Si", "Si", "Si", "Si", "Co", "Co", "Co", "Co", "Co", "Ag", "Ag", "Ag", "Ag", "Ag", "Ag", "Ag", "Ag", "Ag", "Ag", "Ag", "Ag", "Ag", "Ag", "Ag", "Ag", "Ag", "Ag", "Ag", "Ag", "Ag", "Ag", "Ag", "Ag", "Ag", "Ag", "Ag", "Ag", "Ag", "Ag", "Ag", "Ag", "Ag", "Ag", "Ag", "Ag", "Ag", "Ag", "Ag", "Ag", "Ag", "Ag", "Ag", "Ag", "Ag", "Ag", "Ag", "Ag"], "positions_angstrom": [[-9.376, 9.302, 5.572], [-1.87, 9.302, 5.572], [-5.623, 9.302, 5.572], [1.883, 3.995, 5.572], [-1.87, 3.995, 5.572], [-5.623, 11.936, 5.571], [-1.87, 6.629, 5.571], [-5.623, 6.629, 5.571], [-9.376, 11.936, 5.571], [1.883, 6.629, 5.571], [-7.499, 10.619, 5.5], [-3.746, 5.311, 5.5], [-3.746, 10.619, 5.5], [-11.252, 10.619, 5.5], [0.007, 5.311, 5.5], [-7.502, 11.932, 7.375], [-3.749, 6.624, 7.375], [-3.749, 11.932, 7.375], [0.004, 1.316, 7.375], [0.004, 6.624, 7.375], [-7.502, 14.611, 7.374], [-3.749, 9.303, 7.374], [-7.502, 9.303, 7.374], [0.004, 3.996, 7.374], [-3.749, 3.996, 7.374], [-5.626, 13.272, 7.408], [-1.873, 7.964, 7.408], [-5.626, 7.964, 7.408], [-9.379, 13.272, 7.408], [-1.873, 2.656, 7.408], [-9.383, 9.288, 9.267], [-1.876, 9.288, 9.267], [-5.63, 9.288, 9.267], [1.877, 3.981, 9.267], [-1.876, 3.981, 9.267], [-5.63, 11.942, 9.267], [-1.876, 6.635, 9.267], [-5.63, 6.635, 9.267], [-9.383, 11.942, 9.267], [1.877, 6.635, 9.267], [-7.506, 10.616, 9.267], [-3.753, 5.308, 9.267], [-3.753, 10.616, 9.267], [0.0, 0.0, 9.267], [0.0, 5.308, 9.267], [-7.521, 11.892, 11.163], [-3.752, 6.617, 11.148], [-3.774, 11.939, 11.124], [0.032, 1.307, 11.157], [0.008, 6.642, 11.13], [-7.515, 14.641, 11.173], [-3.748, 9.295, 11.142], [-7.538, 9.283, 11.139], [0.028, 3.994, 11.132], [-3.754, 3.99, 11.143], [-5.677, 13.258, 11.146], [-1.878, 7.968, 11.154], [-5.636, 7.944, 11.146], [-9.355, 13.266, 11.153], [-1.849, 2.673, 11.148], [-9.406, 9.24, 12.952], [-1.888, 9.295, 13.03], [-5.647, 9.33, 12.863], [1.893, 3.971, 12.985], [-1.845, 4.037, 12.963], [-5.678, 11.911, 12.968], [-1.864, 6.589, 12.938], [-5.642, 6.585, 12.971], [-9.374, 11.962, 12.986], [1.909, 6.615, 12.865], [-7.563, 10.558, 13.062], [-3.746, 5.289, 13.008], [-3.8, 10.646, 12.98], [-11.236, 10.645, 13.122], [0.067, 5.313, 12.981], [1.782, 6.325, 15.299], [-0.747, 4.974, 15.377], [-3.232, 3.677, 15.146], [-1.93, 7.689, 15.204], [-4.434, 6.48, 15.269], [-3.097, 10.304, 15.405], [-5.656, 9.101, 15.306], [-4.287, 12.962, 14.96], [-6.885, 11.775, 15.289], [-9.372, 10.347, 15.264], [-8.144, 14.319, 15.217], [0.528, 2.385, 15.006], [-0.03, 0.398, 17.268], [1.209, 4.325, 17.297], [-1.31, 3.001, 17.287], [-0.063, 7.014, 17.298], [-2.585, 5.712, 17.313], [-1.244, 9.651, 17.327], [-3.786, 8.36, 17.34], [-6.31, 7.078, 17.298], [-5.029, 11.064, 17.315], [-7.542, 9.701, 17.29], [-6.264, 13.682, 17.285], [-8.812, 12.362, 17.274], [1.839, 6.368, 19.344], [-0.663, 5.041, 19.344], [-3.165, 3.714, 19.344], [-1.914, 7.695, 19.344], [-4.416, 6.368, 19.344], [-3.165, 10.348, 19.344], [-5.667, 9.022, 19.344], [-4.416, 13.002, 19.344], [-6.918, 11.675, 19.344], [-9.42, 10.348, 19.344], [-8.169, 14.329, 19.344], [0.588, 2.387, 19.344], [-0.038, 0.396, 21.381], [1.213, 4.377, 21.381], [-1.289, 3.05, 21.381], [-0.038, 7.031, 21.381], [-2.54, 5.704, 21.381], [-1.289, 9.685, 21.381], [-3.791, 8.358, 21.381], [-6.293, 7.031, 21.381], [-5.042, 11.012, 21.381], [-7.544, 9.685, 21.381], [-6.293, 13.666, 21.381], [-8.795, 12.339, 21.381]]}, "run_times": ["search of a film's placings with PET-MAD (123 atoms): 42 s on 16 vCPUs (AMD EPYC).", "r²SCAN+rVV10 relaxation of a slab, 5 runs (48 to 123 atoms): 39 to 255 s each on 16 vCPUs (AMD EPYC, Intel Xeon)."]}